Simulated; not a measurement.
{"formula": "CuMoO4", "space_group": "P-1", "property": "surface energy and band edges", "of": {"face": "(0 0 1)", "termination": "O, with O at 0.25 Å, Cu at 0.40 Å, O at 0.85 Å, O at 1.08 Å, Mo at 1.16 Å, Cu at 1.33 Å, O at 1.67 Å, O at 1.88 Å, Mo at 2.31 Å, 2 O at 2.58 Å, O at 2.94 Å and O at 3.28 Å beneath it as cut"}, "method": {"name": "r²SCAN on a slab", "program": "dft", "known_error": "Magnets with a gap are untested, and on ten faces of other crystals ionisation energies were on average 0.8 eV too low in r²SCAN and 0.4 eV off in HSE06, and up to 1.7 and 1.1 too low."}, "notes": ["The slab was started in the crystal's magnetic order, and no other was tried at the face.", "The band edges are the crystal's own, and leave out the face's states in the gap.", "The moments are sizes, for each element's outermost atoms, however deep those lie. Each is within a sphere whose radius is about 0.4 of its atom's shortest bond, so a change in that bond at the face changes the value by that alone.", "The cut breaks 12.0 Cu–O (1.92 to 2.27 Å) bonds per nm², for the two new faces together.", "The slab's atoms weren't shaken in DFT, so any distortion that orders the orbitals at the face may have been missed. In our tests with a U on six faces whose ions have a choice of orbitals, shaking lowered two surface energies, by 12 and 23%.", "The slab is bare and stoichiometric. A learned potential (PET-OMat) chose its cut and starting positions, from which r²SCAN relaxed it, with its middle held. A reconstruction may have been missed.", "The remaining notes are on the crystal's structure and ground state.", "A real form can lie above another if it is made at high pressure or temperature. DFT can also misrank two forms, as r²SCAN puts rutile above anatase, and hcp Co above bcc.", "r²SCAN can choose the wrong magnetic order, or give one to a crystal that really has none."], "caution": "The crystal's structure or ground state is in some doubt; see the notes after the results.", "structure": {"cell": {"a": 6.279, "b": 8.024, "c": 9.734, "alpha": 103.87, "beta": 103.17, "gamma": 94.8}, "sites": [["Cu", "2i", 0.0722, 0.4723, 0.1669], ["Cu", "2i", 0.2171, 0.2353, 0.9349], ["Cu", "2i", 0.4049, 0.8044, 0.4949], ["Mo", "2i", 0.0833, 0.1211, 0.3893], ["Mo", "2i", 0.2859, 0.8773, 0.1493], ["Mo", "2i", 0.4334, 0.4603, 0.7249], ["O", "2i", 0.0044, 0.074, 0.7727], ["O", "2i", 0.0436, 0.2835, 0.3065], ["O", "2i", 0.0611, 0.7042, 0.0219], ["O", "2i", 0.1386, 0.8917, 0.5251], ["O", "2i", 0.1979, 0.4545, 0.7957], ["O", "2i", 0.2933, 0.024, 0.0496], ["O", "2i", 0.2912, 0.657, 0.3018], ["O", "2i", 0.3191, 0.2438, 0.5582], ["O", "2i", 0.3459, 0.412, 0.1147], ["O", "2i", 0.3748, 0.0314, 0.344], ["O", "2i", 0.3955, 0.6025, 0.6195], ["O", "2i", 0.4731, 0.2225, 0.8601]], "relaxed_in": "r²SCAN", "starting_structure": "a measured one from the Crystallography Open Database", "slab": {"atoms": 108, "thickness_A": 27.4, "surface_cell": {"a": 6.28, "b": 8.02, "gamma": 94.8}}}, "values": {"surface_energy_J_per_m2": 0.48, "ionisation_energy_eV": 6.75, "electron_affinity_eV": 5.59, "gap_at_face_eV": 0.82, "empty_surface_states_below_conduction_bottom_eV": 0.34, "tensile_surface_stress_averaged_over_directions_N_per_m": -0.5, "outer_atoms_move_out_from_slab_middle_A": {"O": -0.42}, "moment_within_spheres_of_topmost_atoms_μB": {"Cu": 0.65}, "their_moment_within_spheres_in_the_crystal_μB": {"Cu": 0.67}}, "ground_state": {"method": "r²SCAN", "program": "dft", "energy_above_hull_meV_per_atom": 16, "magnetic_order": "antiferromagnetic", "kind_of_order_is_decided_in_this_method": false}, "notes_on_the_results": {"notes": ["A calculation of the band edges in HSE06 failed.", "The remaining notes are on the crystal's structure and ground state.", "The crystal lies 16 meV per atom above another structure of this formula, a measured one (COD 1535336) in space group P-1 too but with its atoms arranged differently.", "The magnetic order is undecided, since the lowest states are too close to rank with confidence.", "The gap depends on the order: in r²SCAN and on the same k-points, another state, with a net moment of 0.3 μB per formula unit, has a gap that is 0.06 eV narrower.", "Without a U, the gap in r²SCAN of a compound with moments on an open d shell can be several times too narrow."]}, "run_times": {"this_property": ["The learned potential PET-OMat, first guess at the structure, which DFT may not use (36 atoms): 16 s on 4 vCPUs (AMD EPYC).", "The learned potential PET-OMat, screening and relaxations of candidate slabs, 4 runs: from 2.1 min (at most 96 atoms, 1 face) to 18 min (at most 200 atoms, 9 faces) on 16 vCPUs (AMD EPYC), summing to 30 min.", "r²SCAN relaxation in a fixed cell, 10 runs (spin-polarised, cell with vacuum): from 79 s (72 atoms, 6 k-points, 5 steps) to 10 min (108 atoms, 12 k-points, 9 steps) on 16 vCPUs (AMD EPYC), summing to 40 min.", "r²SCAN single point, 18 runs (spin-polarised): from 38 s (36 atoms, 32 k-points) to 6.6 min (108 atoms, 15 k-points, cell with vacuum) on 16 vCPUs, summing to 42 min.", "r²SCAN single point with band energies, 6 runs (spin-polarised): from 30 s (36 atoms, 20 k-points, bands at 1 k-point) to 9.1 min (108 atoms, 20 k-points, bands at 20 k-points, cell with vacuum) on 16 vCPUs (AMD EPYC), summing to 36 min.", "HSE06 single point with band energies (36 atoms, 20 k-points, bands at 7 k-points, spin-polarised): 2.6 min on 32 vCPUs (AMD EPYC).", "HSE06 single point, 3 runs (72 atoms, spin-polarised, cell with vacuum): from 64 min (4 k-points) to 96 min (6 k-points) on 32 vCPUs (AMD EPYC), summing to 3.9 h.", "HSE06 single point, unfinished, 2 runs (72 atoms, spin-polarised, cell with vacuum): 5.0 h (4 k-points) and 5.0 h (6 k-points) on 16 vCPUs (AMD EPYC).", "HSE06 single point, with its SCF unconverged (72 atoms, 6 k-points, spin-polarised, cell with vacuum): 12 min on 32 vCPUs (AMD EPYC).", "Together these used 331 vCPU-hours.", "These runs were for 5 cuts of its faces together."]}}